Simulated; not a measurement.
{"formula": "Ti3Ge", "space_group": "Pm-3m", "property": "plasma frequency and Fermi velocity", "method": {"name": "r²SCAN", "program": "The DFT code and BoltzTraP2 26.3.1", "known_error": "In our tests on 28 metals, its plasma frequencies missed the measured ones by 13% in the median and were mostly too high, most of all in the magnets Fe and FeSn, at 1.7 and 2.6 times the measured."}, "notes": ["BoltzTraP2 interpolated the bands from 728 irreducible k-points. The sums over the Fermi surface are at 300 K, without spin–orbit coupling. The plasma frequency is Drude's, unscreened. All electrons are taken to have one mean free path λ, which isn't calculated. Correlations that make electrons heavier are left out."], "caution": "The crystal's structure or ground state is in some doubt; see the notes after the results.", "structure": {"cell": {"a": 3.997}, "sites": [["Ti", "3c", 0, 0.5, 0.5], ["Ge", "1a", 0, 0, 0]], "relaxed_in": "r²SCAN", "starting_structure": "a calculated one from the Open Quantum Materials Database"}, "values": {"plasma_frequency_eV": 3.52, "rms_fermi_velocity_1e5_m_per_s": 3.14, "resistivity_times_mean_free_path_1e-16_ohm_m2": 12.9}, "ground_state": {"method": "r²SCAN", "program": "dft", "energy_above_hull_meV_per_atom": 89, "magnetic_order": "none"}, "notes_on_the_results": {"notes": ["On their own k-mesh, these sums have 0.77 states per eV and atom at the Fermi level.", "The remaining notes are on the crystal's structure and ground state.", "Another structure of this formula, one built by analogy in space group P4_2/n, lies 83 meV per atom below the crystal.", "Another structure of this formula, one from the Materials Project in space group I-4, lies 73 meV per atom below the crystal."]}, "run_times": {"this_property": ["r²SCAN single point with band energies, 7 runs (4 atoms, 686 k-points): from 9 s (bands at 55 k-points) to 21 s (bands at 728 k-points) on 4 vCPUs (Intel Xeon), summing to 1.7 min.", "BoltzTraP2, band interpolation and Boltzmann transport, 4 runs (4 atoms): from 3 s (4 bands, 55 irreducible k-points) to 10 s (5 bands, 728 irreducible k-points) on 4 vCPUs (AMD EPYC), summing to 22 s.", "Together these used 8.3 vCPU-minutes."]}}